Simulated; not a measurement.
{"fragment": "SiH3N(CH3)2", "formula": "SiC2H9N", "covered_by": "CH3*, 12 in the cell, or 8.8 a nm²", "face": "C54-TiSi₂(111)", "about": "Part of a network of reactions for the thermal atomic layer deposition of TiSi2 on itself. The slab was cut from the crystal at rev-vdW-DF2's lattice (a = 4.805, b = 8.267, c = 8.541 Å), and is 6.9 Å thick, with its lowest 42% of atoms held and Si outermost. In rev-vdW-DF2 it had the lowest surface energy of 26 endings of 9 low-index faces that aren't polar, each in its smallest cell, at chemical potentials midway between those of the film's equilibria with its two neighbouring solids. In rev-vdW-DF2's tests of this slab with Cl, CO and an adatom, a finer k-mesh than the energies' moved an energy of adsorption by up to 0.01 eV (1.1%), a wider cell (where the site was the same) by 0.006 eV (0.5%), and more held layers by 0.04 eV (3.5%), where the percentages are of those energies' mean size. The film is taken to be this form of the crystal, though it may grow in another, or be amorphous.", "method": "Plane-wave PAW DFT in our DFT code. rev-vdW-DF2 made the structures and vibrations, from starts that learned potentials proposed, and r²SCAN+rVV10, optB88-vdW and RPBE are single points on those structures. optB88-vdW is close kin to rev-vdW-DF2, so their agreement shows little. RPBE has no dispersion, so it binds large fragments too weakly, to the slab and to each other. A star marks what is adsorbed. Energies are electronic, with no zero-point energy unless they say so. PET-MAD ran with D3 dispersion. The slab is Ti24Si48, with its lowest 30 atoms held, in a cell of 1.36 nm² by 27.5 Å, with a dipole correction. Its k-mesh is 2×2 shifted for structures and 3×3 for energies, which are extrapolated from a Gaussian smearing of 0.2 eV. Each energy had a search for lower electronic states. rev-vdW-DF2's also tested for a magnet, and the other methods have spin only where it found one. In a bond or a structure the slab's atoms are marked (s) and the layer's (l), and z is from the slab's highest atom under the layer alone. Atoms count as bonded within 1.22 times the sum of their covalent radii plus 0.1 Å, and hollows of different stacking aren't told apart. Wavenumbers are with the slab held still, so by the reduced mass the stretch of a bond to one of its atoms is too low, by up to about half where that atom is much the lighter. The layer is held still too, so the stretch of a heavy atom's bond to one of its light atoms can be several times too low. The layer's copies are spectators, and whatever the equation names is added to them. Every structure has that same count, which stay whole on the slab but are arranged anew, and its energy is taken against the layer alone, as its own search arranged it, which needn't be the lowest way. What is added can squeeze the spectators into the rest of a small cell, which can cost more than on a wide face at this coverage. Only a metal atom that is added, bare or in a complex, may bond to spectators, and not if one of its ligands is their like. Any other bond to one counts as another species, and so as another step. Whether such a layer would form, or last at a process's temperature, isn't tested here.", "the_layer_alone_in_rev-vdW-DF2": {"copies_by_their_bonds": {"C to 1 Si": 8, "C to 1 Si and 1 Ti; H to 1 Ti": 4}, "it_rebuilds_the_face": "It moves atoms of the slab by up to about 1.4 Å."}, "known_errors": ["Against 9 binding energies of H, O and small molecules on Ru, Rh and Ir, derived from measurements, the mean absolute error was 0.33 eV (29% of the mean size) in rev-vdW-DF2, 0.49 (43%) in r²SCAN+rVV10, 0.33 (29%) in optB88-vdW and 0.29 (25%) in RPBE. In rev-vdW-DF2, all of them were too strong. RPBE's error is mostly that of NH₃ and two alkanes, which it binds too weakly or not at all. In rev-vdW-DF2, 7 differences between them of over 0.2 eV (0.61 on average) were 25% off, and 100% had the right sign. So rev-vdW-DF2 missed our pass mark (0.2 eV and 25%, with differences under 50% off and 85% right in sign). Trends between faces are barely tested. No measured case had a halogen, a precursor or a large ligand, or was on Mo or a compound.", "That check is of clean faces. Among spectators only two values were checked, water's binding among O on Ru and CO's barrier to burning among O on Rh (with 0.44 of a layer, against the measured 0.5), and the mean absolute error was 0.18 eV (20% of the mean size) in rev-vdW-DF2, 0.33 (37%) in r²SCAN+rVV10, 0.18 (21%) in optB88-vdW and 0.27 (30%) in RPBE. These are too few for a pass.", "A lower arrangement may exist. A fragment that is no step's reactant has seldom had such a start.", "Of 161 random states and tops on covered faces, a search twice as long from another seed found one lower by over 0.1 eV for 29 (18%), by 1.12 eV at most, and only a higher one for 25. It found one for 1 of the 2 that had none.", "In 14 random cases with no spin in the narrower cells, VASP's r²SCAN+rVV10 gave the saddles' heights over their two ends within 0.008 eV of this program's on average (1.0% of their mean size), and 0.04 eV at worst."], "search": "The learned potential PET-MAD relaxed 112 starts, and then 144 changes to the lowest. The starts brought the free molecule down onto the layer or into a hole in it, or took its poses from the clean face, so a lower form may lie behind a barrier. Some were set aside, as two spectators came within bonding distance (21 starts); one of the slab's atoms left its site (14 starts); it broke up (14 starts); a spectator broke up (1 start). Another learned potential relaxed the lowest again. DFT relaxed 5 of the proposed structures.", "reaction": "SiH3N(CH3)2(g) → SiH3N(CH3)2*", "its_energy_eV": {"covered": {"rev-vdW-DF2": -0.35, "r²SCAN+rVV10": -0.35, "optB88-vdW": -0.48, "RPBE": 0.22, "range": "0.70 eV, 200% of their mean size (0.13 eV without RPBE)", "signs": "differ, but only by RPBE's"}, "clean": {"rev-vdW-DF2": -1.03, "r²SCAN+rVV10": -1.1, "optB88-vdW": -0.96, "RPBE": -0.02}}, "rise_from_the_clean_face_eV": {"rev-vdW-DF2": 0.68, "r²SCAN+rVV10": 0.75, "optB88-vdW": 0.47, "RPBE": 0.24, "range": "0.51 eV, 95% of their mean size (0.28 eV without RPBE)", "signs": "agree"}, "entrance": {"about": "A rough estimate of what it costs to get through the layer. PET-MAD pressed the molecule through the layer onto the slab and lifted it off in several ways, and DFT relaxed only the highest point of the lowest one or two, with the height of its centre held and springs that keep its bonds from stretching far, which can raise it. A point whose layer then moved by over 0.8 Å is passed over, so the easiest way in may be lower. It lay 1.8 Å from the slab. That is no saddle, it includes any rearranging of the layer, and the factor has no entropy. The layer moved by up to 0.7 Å in that relaxation, so a point further in may lie higher.", "above_the_free_molecule_eV": {"rev-vdW-DF2": 0.88, "r²SCAN+rVV10": 0.83, "optB88-vdW": 1.04, "RPBE": 2.53, "range": "1.70 eV, 129% of their mean size (0.21 eV without RPBE)", "signs": "agree"}, "°C": [200, 300, 400], "log10_Boltzmann_factor": {"rev-vdW-DF2": [-9.4, -7.7, -6.6], "r²SCAN+rVV10": [-8.9, -7.3, -6.2], "optB88-vdW": [-11.0, -9.1, -7.8], "RPBE": [-26.9, -22.2, -18.9], "range": [18.0, 14.9, 12.7], "range_without_RPBE": [2.1, 1.8, 1.6]}}, "in_rev-vdW-DF2": {"bonded": "it lies clear of the slab", "bonded_on_the_clean_face": "N to 1 Si; Si to 1 Si and 1 Ti; H to 1 Ti", "bonds_to_the_slab_Å": "none, and the nearest contact is 4.31 Å", "own_bonds_Å": {"C1–N5": 1.46, "N5–C6": 1.46, "N5–Si10": 1.74, "Si10–H11": 1.49, "Si10–H12": 1.5, "Si10–H13": 1.49}, "bader_charge_e": 0.01, "bader_charges_e": {"C1": 0.34, "N5": -1.43, "C6": 0.34, "Si10": 2.76}, "work_function_eV": {"the_layer_alone": 3.79, "with_it": 3.64}, "wavenumbers_cm-1": "27 34 50 63 71 97 167 183 233 266 271 360 653 675 694 894 937 941 977 1052 1086 1133 1157 1260 1398 1422 1426 1436 1453 1471 2092 2158 2166 2858 2864 2929 2934 3003 3007", "to_the_nearest_spectators_Å": ["H8–H(l) 2.34", "H11–H(l) 2.41", "H4–H(l) 2.52"], "structure_Å": "C1 0.00 0.00 4.44; H2 0.74 0.52 3.81; H3 0.22 0.26 5.50; H4 0.15 -1.08 4.32; N5 -1.35 0.38 4.04; C6 -1.58 1.82 4.15; H7 -1.48 2.18 5.19; H8 -0.86 2.37 3.53; H9 -2.59 2.07 3.80; Si10 -2.67 -0.69 4.40; H11 -2.24 -2.07 4.04; H12 -3.09 -0.69 5.84; H13 -3.84 -0.26 3.58; H(l) 0.61 2.07 1.73; H(l) -2.26 -2.71 1.71; H(l) -0.22 -2.70 2.42"}, "notes": ["SiH3N(CH3)2* is bound differently on the clean face (N to 1 Si; Si to 1 Si and 1 Ti; H to 1 Ti), so the two faces' values are of unlike states."], "doubts": ["Some of these results are doubtful; see the notes after them."], "notes_on_the_results": {"doubts": ["SiH3N(CH3)2*, with the layer, moves an atom of the slab by about 1.57 Å, so it doesn't simply lie on the face as that was cut.", "In rev-vdW-DF2 2 of 5 starts of SiH3N(CH3)2* didn't stay as they were. The lowest of those moved an atom of the surface by 2.5 Å, 0.33 eV below the given state, which may be short-lived.", "On PET-MAD 23 of 112 starts of SiH3N(CH3)2* broke up, so it may split where it reaches the slab, as most of those starts put it in a ready hole in the layer. Its state is only the lowest that stayed whole.", "In rev-vdW-DF2 1 of 5 starts of SiH3N(CH3)2* on the clean face didn't stay as they were. The lowest of those became SiH2N(CH3)2* + H*, 0.27 eV above the given state, which may be short-lived."]}, "run_times": ["a search for a fragment's layers with the learned potential PET-MAD (168 atoms): 6,295 s on 16 vCPUs (AMD EPYC).", "anneals by molecular dynamics, and relaxations with a learned potential, and not DFT (120 atoms): 109 s on one shared H100.", "relaxations with a learned potential, and not DFT, 2 runs (120 to 133 atoms): 1 s each on one shared H100.", "rev-vdW-DF2 relaxation of a slab in our DFT code, 9 runs (120 to 133 atoms): 94 to 346 s each on 16 vCPUs (AMD EPYC, Intel Xeon).", "rev-vdW-DF2 single point on a slab in our DFT code, with a search for lower electronic states, 7 runs (120 to 133 atoms): 26 to 1,099 s each on 16 vCPUs (AMD EPYC, Intel Xeon).", "a search for a fragment's poses with the learned potential PET-MAD (85 atoms): 1,448 s on 16 vCPUs (AMD EPYC).", "a search for a fragment's poses among spectators with the learned potential PET-MAD (133 atoms): 2,736 s on 16 vCPUs (AMD EPYC).", "r²SCAN+rVV10 single point on a slab in our DFT code, with a search for lower electronic states, 4 runs (120 to 133 atoms): 132 to 198 s each on 16 vCPUs (AMD EPYC, Intel Xeon).", "optB88-vdW single point on a slab in our DFT code, with a search for lower electronic states, 4 runs (120 to 133 atoms): 38 to 107 s each on 16 vCPUs (AMD EPYC, Intel Xeon).", "RPBE single point on a slab in our DFT code, with a search for lower electronic states, 4 runs (120 to 133 atoms): 40 to 53 s each on 16 vCPUs (AMD EPYC, Intel Xeon).", "rev-vdW-DF2 force constants of an adsorbate by finite differences in our DFT code, 3 runs (133 atoms): 279 to 662 s each on 16 vCPUs (AMD EPYC, Intel Xeon).", "rev-vdW-DF2 relaxation with a molecule's height held in our DFT code, with the learned potential PET-MAD choosing the steps (133 atoms): 172 s on 16 vCPUs (Intel Xeon)."]}